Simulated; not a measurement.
{"formula": "CaCr4S8", "space_group": "R-3m", "property": "plasma frequency and Fermi velocity", "method": {"name": "r²SCAN", "program": "The DFT code and BoltzTraP2 26.3.1", "known_error": "In our tests on 28 metals, its plasma frequencies missed the measured ones by 13% in the median and were mostly too high, most of all in the magnets Fe and FeSn, at 1.7 and 2.6 times the measured."}, "notes": ["BoltzTraP2 interpolated the bands from 264 irreducible k-points. The sums over the Fermi surface are at 300 K, without spin–orbit coupling. The plasma frequency is Drude's, unscreened. All electrons are taken to have one mean free path λ, which isn't calculated. Correlations that make electrons heavier are left out.", "These are the figures of the magnetic order that is given, and can change much with that order.", "The remaining notes are on the crystal's structure and ground state.", "Without a U, r²SCAN can turn an insulating sulfide or selenide with moments into a metal, as r²SCAN did GaV₄S₈ in our tests, though most such metals had no gap in HSE06 either.", "r²SCAN can give a metal moments that are too large, or that the real one lacks, and can choose the wrong order."], "caution": "The crystal's structure or ground state is in some doubt; see the notes after the results.", "values": {"plasma_frequency_eV": 0.93, "rms_fermi_velocity_1e5_m_per_s": 1.17, "resistivity_times_mean_free_path_1e-16_ohm_m2": 72.7, "lowest_plasma_frequency_eV": 0.74, "highest_plasma_frequency_eV": 1.02, "resistivity_times_mean_free_path_along_best_axis_1e-16_ohm_m2": 63.6, "resistivity_times_mean_free_path_along_worst_axis_1e-16_ohm_m2": 102, "spin_polarisation_of_current_percent": 90}, "structure": {"cell": {"a": 6.843, "c": 19.847}, "sites": [["Ca", "3a", 0, 0, 0], ["Cr", "3b", 0, 0, 0.5], ["Cr", "9d", 0.5, 0, 0.5], ["S", "6c", 0, 0, 0.2338], ["S", "18h", 0.1652, 0.8348, 0.5677]], "relaxed_in": "r²SCAN", "starting_structure": "a calculated one from the Materials Project"}, "ground_state": {"method": "r²SCAN", "program": "dft", "energy_above_hull_meV_per_atom": 61, "magnetic_order": "ferromagnetic"}, "notes_on_the_results": {"notes": ["The plasma frequency is 1.02 eV in the ab plane and 0.74 along c, with a root mean square of 0.93.", "The resistivity times λ is 63.6 × 10⁻¹⁶ Ω m² in the ab plane and 102 along c, with a harmonic mean of 72.7.", "The mean plasma frequency is 0.91 eV for the majority spin and 0.21 eV for the minority spin, which add in squares. In these sums the two spins have 0.49 and 0.01 states per eV and atom, with root-mean-square velocities of 1.16 and 1.71 × 10⁵ m/s. With one relaxation time, the current's spin polarisation is 90%, in favour of the majority spin.", "The remaining notes are on the crystal's structure and ground state.", "Learned potentials relaxed some other structures of this formula and put them higher, and DFT didn't calculate them, so one may still be lower."]}, "run_times": {"this_property": ["r²SCAN single point with band energies, 5 runs (13 atoms, 8×8×8 k-mesh, spin-polarised): from 19 s (bands at 40 k-points) to 39 s (bands at 320 k-points) on 16 vCPUs (AMD EPYC), summing to 2.7 min.", "BoltzTraP2, band interpolation and Boltzmann transport, 3 runs (13 atoms, 9 bands): from 3 s (40 irreducible k-points) to 3 s (264 irreducible k-points) on 4 vCPUs (AMD EPYC), summing to 9 s.", "Together these used 43 vCPU-minutes."]}}